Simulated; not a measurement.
{"formula": "Au3In", "space_group": "Pm-3m", "property": "band gap", "method": {"name": "HSE06, without phonons or spin–orbit coupling", "program": "dft", "known_error": "In our tests HSE06 closed several narrow gaps, of up to 0.3 eV, and an optical one of 0.75 eV. A zero can also be false where the real crystal has a lower symmetry."}, "values": {"band_gap_eV": 0.0, "band_gap_with_spin_orbit_eV": null}, "structure": {"cell": {"a": 4.19}, "sites": [["Au", "3c", 0, 0.5, 0.5], ["In", "1a", 0, 0, 0]], "relaxed_in": "r²SCAN", "starting_structure": "a calculated one from the Alexandria database"}, "ground_state": {"method": "r²SCAN", "program": "dft", "energy_above_hull_meV_per_atom": 25, "band_gap_eV": 0.0, "band_gap_with_spin_orbit_eV": 0.0, "magnetic_order": "none"}, "notes_on_the_results": {"notes": ["HSE06 with spin–orbit coupling wasn't run, since so plain a metal would have no gap with it either.", "The remaining notes are on the crystal's structure and ground state.", "Another structure of this formula, a measured one (COD 1510500) in space group Pmmn, lies 24 meV per atom below the crystal."]}, "run_times": {"this_property": ["HSE06 single point with band energies (4 atoms, 256 k-points, bands at 6 k-points): 22 s on 16 vCPUs (Intel Xeon)."]}}